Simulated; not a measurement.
{"step": "AlCpCl* → Al(Cp)* + Cl*", "abbreviations": {"Cp": "cyclopentadienyl, C5H5"}, "face": "NiAl(110)", "about": "Part of a network of reactions for the thermal atomic layer deposition of NiAl on itself. The slab was cut from the crystal at rev-vdW-DF2's lattice (a = 2.881 Å), and is 6.2 Å thick, with its lowest 50% of atoms held and Al and Ni outermost. In rev-vdW-DF2 it had the lowest surface energy of 8 endings of 5 low-index faces that aren't polar, each in its smallest cell, at chemical potentials midway between those of the film's equilibria with its two neighbouring solids. In rev-vdW-DF2's tests of this slab with Cl, CO and an adatom, a finer k-mesh than the energies' moved an energy of adsorption by up to 0.02 eV (1.2%), a wider cell (where the site was the same) by 0.01 eV (1.1%), and more held layers by 0.04 eV (2.9%), where the percentages are of those energies' mean size.", "method": "Plane-wave PAW DFT in our DFT code. rev-vdW-DF2 made the structures and vibrations, from starts that learned potentials proposed, and r²SCAN+rVV10, optB88-vdW and RPBE are single points on those structures. optB88-vdW is close kin to rev-vdW-DF2, so their agreement shows little, and RPBE has no dispersion, so it binds large fragments too weakly. A star marks what is adsorbed. Each fragment is alone in its cell on a clean face, where a film that grows is crowded and rough. Energies are electronic, with no zero-point energy unless they say so. The slab is Al32Ni32, with its lowest 32 atoms held, in a cell of 0.94 nm² by 25 Å, with a dipole correction. Its k-mesh is 2×2 shifted for structures and 3×3 for energies, which are extrapolated from a Gaussian smearing of 0.2 eV. Each energy had a search for lower electronic states. rev-vdW-DF2's also tested for a magnet, and the other methods have spin only where it found one. Wavenumbers are with the slab held still, so by the reduced mass the stretch of a bond to one of its atoms is too low, by up to about half where that atom is much the lighter. Reactants and products are each at their lowest found, and apart, from runs that aren't among those timed here. Atoms count as bonded within 1.22 times the sum of their covalent radii plus 0.1 Å, and hollows of different stacking aren't told apart.", "search": "The learned potential PET-MAD began 18 scans and 40 guesses with the bonds half made, and refined the lowest, which it also tried at 24 other places. Another learned potential climbed from 32 copies of the lowest tops. DFT tried 3 of the lowest paths, and a lower one may exist. Moves between sites and conformers are taken to be faster than the step. One calculator jumped between all these structures, which is the likely cause of any warning on its trajectory's energy.", "known_errors": ["Against 15 barriers of small molecules on Ru, Rh, Ir and NiAl, derived from measurements (three are those of functionals that match molecular beams, one of them RPBE), the mean absolute error was 0.41 eV (46% of the mean size) in rev-vdW-DF2, 0.50 (55%) in r²SCAN+rVV10, 0.35 (39%) in optB88-vdW and 0.16 (18%) in RPBE. On average rev-vdW-DF2 put the 7 from the gas 0.56 eV (77%) too low, the 5 splittings on the surface 0.29 eV (31%) too low and the 3 recombinations 0.28 eV (22%) too high. In rev-vdW-DF2, 29 differences between them of over 0.2 eV (0.87 on average) were 58% off, and 86% had the right sign. So rev-vdW-DF2 missed our pass mark (0.2 eV and 25%, with differences under 50% off and 85% right in sign). RPBE met it. Trends between faces are barely tested. No measured case had a halogen, a precursor or a large ligand, or was on Mo or a silicide.", "In all 26 whole reactions that were checked against tabulated enthalpies (of metal halides, carbonyls and RuO₄), all four methods put the way from the gaseous precursor to the film too far uphill, by a mean 1.6 to 1.9 eV a molecule (47% to 57% of the mean size). Their spread doesn't show this error, and how it's shared among the steps is unknown.", "A random 162 steps were searched again on PET-MAD alone, about three times as hard and from another seed. In rev-vdW-DF2 its top was over 0.1 eV lower (about 14% of a typical barrier) in 24, and that much higher in 11. Only 10 of the lower ones were converged saddles that lead to the products, and those were at most 0.5 eV lower.", "As a test of the program alone, VASP made r²SCAN+rVV10 single points on the same structures for 1099 steps of smaller fragments without spin. Its barriers differed from our DFT code's by a mean 0.004 eV (0.6% of their mean size), and by at most 0.03."], "outcome": "The top is a saddle that was converged on DFT's forces, with a negative curvature along its mode. DFT relaxations from its two sides gave the structures before and after it. Those could stop at 0.05 eV/Å, so either may be a shelf and no true minimum.", "top_above_the_reactants_eV": {"rev-vdW-DF2": 0.13, "r²SCAN+rVV10": 0.08, "optB88-vdW": 0.16, "RPBE": 0.1, "range": "0.08 eV, 68% of their mean size (0.08 eV without RPBE)"}, "reaction_energy_eV": {"rev-vdW-DF2": 0.04, "r²SCAN+rVV10": -0.13, "optB88-vdW": 0.13, "RPBE": -0.01, "range": "0.26 eV, of values near zero (0.26 eV without RPBE)", "signs": "differ"}, "rates": {"about": "By transition-state theory, at kT/h over the highest in free energy of the top and the two sides, with no tunnelling, diffusion or count of equivalent paths. Where two fragments meet, a constant is per site, and is to be multiplied by both coverages. The adsorbate's atoms vibrate harmonically on a rigid slab, with imaginary modes and those under 50 cm⁻¹ raised to that, which understates the entropy of what is loosely bound.", "°C": [200, 300, 400], "forward": {"rev-vdW-DF2_zero_point_change_to_the_top_eV": 0.01, "rev-vdW-DF2_prefactor_over_the_top_at_300_°C_per_s": "2.0e+12", "log10_rate_constant_per_s": {"rev-vdW-DF2": [10.8, 11.1, 11.2], "r²SCAN+rVV10": [11.3, 11.5, 11.6], "optB88-vdW": [10.4, 10.8, 11.0], "RPBE": [11.1, 11.3, 11.4], "range": [0.9, 0.7, 0.6], "range_without_RPBE": [0.9, 0.7, 0.6]}}, "backward": {"rev-vdW-DF2_zero_point_change_to_the_top_eV": -0.01, "rev-vdW-DF2_prefactor_over_the_top_at_300_°C_per_s": "2.2e+12", "log10_rate_constant_per_s": {"rev-vdW-DF2": [11.5, 11.7, 11.8], "r²SCAN+rVV10": [10.2, 10.6, 10.8], "optB88-vdW": [12.0, 12.1, 12.2], "RPBE": [11.2, 11.4, 11.6], "range": [1.8, 1.5, 1.4], "range_without_RPBE": [1.8, 1.5, 1.4]}}}, "in_rev-vdW-DF2": {"apart": {"AlCpCl*": "Al to 2 Al and 2 Ni; Cl to 1 Al", "Al(Cp)*": "Al to 2 Al and 2 Ni", "Cl*": "Cl to 1 Al and 2 Ni"}, "along_the_path": {"before": {"eV_against_the_top_on_the_structures_mesh": -0.13, "parting_Al1–Cl12_Å": 2.3, "bonded": "Al to 2 Al and 2 Ni; Cl to 1 Al"}, "top": {"eV_against_the_top_on_the_structures_mesh": 0.0, "parting_Al1–Cl12_Å": 2.98, "bonded": "Al to 2 Al and 2 Ni; Cl to 1 Al"}, "after": {"eV_against_the_top_on_the_structures_mesh": -0.05, "parting_Al1–Cl12_Å": 3.49, "bonded": "Al to 2 Al and 2 Ni; Cl to 1 Al and 1 Ni"}}, "at_the_top": {"bonds_to_the_slab_Å": {"Al1–Ni(s)": [2.42, 2.44], "Al1–Al(s)": [2.81, 2.91], "Cl12–Al(s)": [2.3]}, "own_bonds_Å": {"Al1–C2": 2.31, "Al1–C4": 2.4, "C2–C4": 1.42, "Al1–C6": 2.33, "C4–C6": 1.42, "Al1–C8": 2.19, "C6–C8": 1.42, "Al1–C10": 2.18, "C2–C10": 1.42, "C8–C10": 1.44}, "bader_charge_e": 0.06, "bader_charges_e": {"Al1": 1.59, "C2": -0.19, "C4": -0.17, "C6": -0.18, "C8": -0.27, "C10": -0.27, "Cl12": -0.8}, "work_function_eV": {"clean": 4.89, "with_it": 4.27}, "d_band_centre_of_the_bonded_atoms_when_clean_eV": -1.53, "largest_move_of_a_slab_atom_Å": 0.15, "wavenumbers_cm-1": "40i 40 46 56 86 105 121 165 202 229 237 451 590 597 789 793 819 836 839 879 891 998 1004 1050 1054 1114 1244 1332 1342 1416 1418 3123 3134 3141 3148 3161", "structure_Å": "Al1 0.00 0.00 1.89; C2 -1.52 -0.43 3.58; H3 -2.27 -1.22 3.48; C4 -1.72 0.95 3.28; H5 -2.63 1.39 2.90; C6 -0.49 1.62 3.49; H7 -0.30 2.68 3.31; C8 0.48 0.67 3.92; H9 1.52 0.86 4.15; C10 -0.17 -0.61 3.98; H11 0.29 -1.55 4.27; Cl12 2.50 -1.57 2.26; Al(s) -1.62 1.16 -0.09; Al(s) 1.86 -1.30 0.06; Ni(s) 0.89 1.05 -0.12; Ni(s) -0.67 -1.18 -0.11"}}, "run_times": ["a search for a fragment's poses with the learned potential PET-MAD (76 atoms): 574 s on 16 vCPUs (AMD EPYC).", "a search for a step's saddles with the learned potential PET-MAD (76 atoms): 758 s on 16 vCPUs (AMD EPYC).", "rev-vdW-DF2 search for a saddle and its ends in our DFT code, with the learned potential PET-MAD choosing the steps, 2 runs (76 atoms): 223 to 453 s each on 16 vCPUs (AMD EPYC).", "rev-vdW-DF2 relaxation of a slab in our DFT code (64 atoms): 23 s on 16 vCPUs (AMD EPYC).", "rev-vdW-DF2 single point on a slab in our DFT code, with a search for lower electronic states, 3 runs (64 to 76 atoms): 12 to 213 s each on 16 vCPUs (AMD EPYC).", "r²SCAN+rVV10 single point on a slab in our DFT code, with a search for lower electronic states, 2 runs (64 to 76 atoms): 68 to 148 s each on 16 vCPUs (AMD EPYC, Intel Xeon).", "optB88-vdW single point on a slab in our DFT code, with a search for lower electronic states, 2 runs (64 to 76 atoms): 25 to 53 s each on 16 vCPUs (AMD EPYC).", "RPBE single point on a slab in our DFT code, with a search for lower electronic states, 2 runs (64 to 76 atoms): 17 to 31 s each on 16 vCPUs (AMD EPYC).", "searches for saddles and their ends with a learned potential, and not DFT (76 atoms): 26 s on one shared H100.", "rev-vdW-DF2 force constants of an adsorbate by finite differences in our DFT code, 2 runs (76 atoms): 432 to 487 s each on 16 vCPUs (AMD EPYC)."]}